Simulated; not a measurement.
{"formula": "Zn2TiWO6", "space_group": "R3", "property": "magnetic ordering temperature, exchange couplings and magnons", "method": {"name": "r²SCAN+U (U = 1.4 eV on Ti and 3 eV on W) fit to collinear orders' energies, with a classical Monte Carlo", "program": "The DFT code and UppASD 6.0.2", "known_error": "On oxides and fluorides with a U it was mostly too low, and came within a quarter of the measured ordering temperature for 7 of 9 in our first test but only 1 of 11 in a second, where it gave 0.1 to 2 times the measured one, and it was far too high for a ferromagnetic iodide."}, "notes": ["The couplings are from the energies of collinear orders, with the relaxed crystal held. 18 runs were made, in cells of up to 40 atoms. The k-meshes have 24 to 49 points.", "The magnons are from linear spin-wave theory without anisotropy.", "The Curie–Weiss temperature is much rougher than an ordering temperature, and can have the wrong sign where couplings compete.", "A coupling's neighbours are the number of such pairs that an atom of its first site has, on average.", "With the same couplings, quantum spins S would have mean-field and Curie–Weiss temperatures (S + 1)/S times as large as these classical ones.", "With a U the couplings and magnons may still be too strong. Classical spins order too low, which can hide that in the temperature.", "The values leave out spin–orbit coupling.", "The remaining notes are on the crystal's structure and ground state.", "The gap in r²SCAN+U may be too narrow, but a U on Mo or W can also open a gap in a crystal that is really a metal.", "The magnetic orders were compared without spin–orbit coupling, which is strong on W, and can change which is lowest.", "r²SCAN+U can choose the wrong magnetic order, or give one to a crystal that really has none."], "caution": "The crystal's structure or ground state is in some doubt; see the notes after the results.", "structure": {"cell": {"a": 5.163, "c": 13.886}, "sites": [["Zn", "3a", 0, 0, 0], ["Zn", "3a", 0, 0, 0.4885], ["Ti", "3a", 0, 0, 0.2184], ["W", "3a", 0, 0, 0.715], ["O", "9b", -0.0036, 0.6303, 0.9573], ["O", "9b", 0.0438, 0.3509, 0.793]], "relaxed_in": "r²SCAN+U (U = 1.4 eV on Ti and 3 eV on W)", "starting_structure": "a calculated one from the Alexandria database"}, "values": {"neel_temperature_K": 21, "mean_field_temperature_K": 26, "curie_weiss_temperature_K": -33, "model_keeps_the_order": true, "magnon_bandwidth_meV": 7.6, "fastest_magnon_speed_km_per_s": 5.3, "slowest_magnon_speed_km_per_s": 2.7, "mean_spins_with_what_they_induce_μB": {"W": 2.0}, "chief_couplings": [{"pair": "W–W", "distance_Å": 5.16, "neighbours": 6, "spins": "parallel", "J_meV": -0.12}, {"pair": "W–W", "distance_Å": 5.51, "neighbours": 6, "spins": "opposed", "J_meV": -0.96}, {"pair": "W–W", "distance_Å": 7.55, "neighbours": 6, "spins": "opposed", "J_meV": -0.33}, {"pair": "W–W", "distance_Å": 8.94, "neighbours": 6, "spins": "parallel", "J_meV": -0.02}, {"pair": "W–W", "distance_Å": 9.14, "neighbours": 6, "spins": "opposed", "J_meV": 0.02}]}, "ground_state": {"method": "r²SCAN+U", "program": "dft", "energy_above_hull_meV_per_atom": 81, "magnetic_order": "antiferromagnetic"}, "notes_on_the_results": {"notes": ["They are fitted to E = −Σ J e·e over pairs of unit vectors, so a positive J favours parallel spins. There are 6 couplings, out to 9.1 Å, which take in those of longer bonds. Of the couplings, 1 is too small to tell from none, and taken as none. The fit misses the energies by 0.03 meV per spin, where those energies span 7.6 meV per spin.", "All of one atom's couplings add up to: W +6.77 meV. In such a sum each counts as positive where it favours this order. In the model, parallel spins lie 7.6 meV per spin above this order, with the structure held.", "In the model this order is stable against every small turn, so no spiral, canting or other order lies lower.", "The remaining notes are on the crystal's structure and ground state.", "The lowest calculated mixture of competing phases rests on the fitted energy of W, with which that metal's compounds are usually off by 0.1 eV for each of its atoms, and seldom by over 0.3. Alloys and other metal-rich compounds of W are left out in r²SCAN+U, and one of them might lower the mixture."]}, "run_times": {"this_property": ["r²SCAN+U single point, 2 runs (20 atoms, 49 k-points, spin-polarised): 19 to 22 s each on 4 vCPUs (AMD EPYC).", "r²SCAN+U single point, 16 runs (spin-polarised): from 16 s (20 atoms, 48 k-points) to 37 s (40 atoms, 24 k-points) on 16 vCPUs (AMD EPYC), summing to 7.5 min.", "UppASD, classical Heisenberg Monte Carlo temperature scan with the model's ground state and spin waves (2 spins and 30 couplings per cell, supercells of some thousands of spins): 23 s on 16 vCPUs (AMD EPYC).", "Together these used 2.1 vCPU-hours."]}}